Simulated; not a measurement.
{"conductor": "Ir (fcc)", "boundary": "Σ57 (445)[1-10] symmetric tilt boundary", "disorientation_deg": 61.1, "series": ["The resistance of grain boundaries in Ir (fcc): symmetric tilt about [1-10]", "The resistance of the Σ57 (445)[1-10] symmetric tilt boundary in cubic conductors"], "method": "Landauer transmission at zero bias between two semi-infinite perfect crystals, from plane-wave PAW DFT in our DFT code, in r²SCAN, PBEsol, LAK (the meta-GGA of Lebeda, Aschebrock and Kümmel) and PBEsol+SOC (with spin–orbit coupling), all on one structure. The junction's potential comes from a slab of 208 atoms, with about 15 Å or more of each crystal, k-points that span 38 Å or more, a Gaussian smearing of 0.1 eV and no search for lower electronic states. Each crystal's potential comes from a bulk run of its own. The plane waves fade out smoothly around 570 eV in r²SCAN, 330 eV in PBEsol, 570 eV in LAK and 330 eV in PBEsol+SOC. The conductance per area, G, is averaged over the electrons' energies at 300 K, with the atoms at rest, and is summed over 231 inequivalent k-points in r²SCAN, which the program refined. With G₁ and G₂ the perfect crystals' ballistic conductances, the specific resistance is 1/G − (1/G₁ + 1/G₂)/2, a formula that takes the arriving electrons' directions to be randomised. 1 fΩ m² is 10⁻¹⁵ Ω m². In r²SCAN, PBEsol, LAK and PBEsol+SOC we left out the program's second self-consistent run, at 300 K and on refined k-points.", "structure_found_by": "The clean boundary is flat, ordered and at 0 K. 860 trials on interatomic potentials, ranked by the learned potential PET-MAD, proposed its forms. r²SCAN relaxed the best in a periodic bicrystal, whose boundaries are about 17 Å apart, and this is the lowest that ended soundly, or the simplest that ties with it. It was then set between two perfect crystals at r²SCAN's lattice, which were held at the offset of that bicrystal's grains, and r²SCAN relaxed the 23 Å between them again, in a slab with about 7 Å or more of each.", "tests": "On 15 ordered grain boundaries in 11 conductors, 25 Å of each crystal in the slab changed the resistance by at most 0.5%. Relaxing a region about 10 Å thicker around each of those boundaries changed its resistance by at most 2%. As a second code, SIESTA with TBtrans repeated 200 of our smaller ordered boundaries in PBEsol, on the same structures and by the same formula. Of those, 95 had a guest, and 183 were drawn at random. It gave no result on 2 more. Our DFT code's whole resistance differed from SIESTA's by a median 1.3%, and by at most 20%.", "lab_check": "This method missed its lab check. As a share of what measured polycrystals show for each boundary crossed, which is itself uncertain by up to twofold, the median resistance of clean coincidence boundaries was about 90% in Al, 20% in Cu and 20% in Ni. Against less certain measurements it was about 50% in Au and 80% in Mo. Aluminium's coherent twin resisted 9 times as much as in its one measurement, in each of two programs. Earlier studies by this method missed too, as real boundaries in bulk metals resisted more than the calculated ones.", "results": {"r²SCAN": {"specific_resistance_fOhm_m2": 0.397, "conductance_per_fOhm_m2": 1.086, "perfect_crystal's_ballistic_conductance_per_fOhm_m2": 1.91, "percent_of_channels_reflected": 43.1, "program's_estimate_of_the_k_sum's_error_in_the_conductance_percent": 0.7}, "PBEsol": {"specific_resistance_fOhm_m2": 0.388, "conductance_per_fOhm_m2": 1.104, "perfect_crystal's_ballistic_conductance_per_fOhm_m2": 1.93, "percent_of_channels_reflected": 42.8, "program's_estimate_of_the_k_sum's_error_in_the_conductance_percent": 0.7}, "LAK": {"specific_resistance_fOhm_m2": 0.415, "conductance_per_fOhm_m2": 1.054, "perfect_crystal's_ballistic_conductance_per_fOhm_m2": 1.88, "percent_of_channels_reflected": 43.8, "program's_estimate_of_the_k_sum's_error_in_the_conductance_percent": 0.7}, "PBEsol+SOC": {"specific_resistance_fOhm_m2": 0.435, "conductance_per_fOhm_m2": 1.019, "perfect_crystal's_ballistic_conductance_per_fOhm_m2": 1.83, "percent_of_channels_reflected": 44.3, "program's_estimate_of_the_k_sum's_error_in_the_conductance_percent": 0.6}}, "range_across_methods_as_percent_of_their_mean": 11.5, "resistivity_that_one_such_boundary_across_a_line_every_10_nm_would_add_uOhm_cm": {"r²SCAN": 3.97, "PBEsol": 3.88, "LAK": 4.15, "PBEsol+SOC": 4.35}, "copper_calculated_likewise": {"boundary": "Σ57 (445)[1-10] symmetric tilt boundary", "specific_resistance_fOhm_m2": {"r²SCAN": 0.103, "PBEsol": 0.104, "LAK": 0.106}, "this_boundary's_over_that": {"r²SCAN": 3.9, "PBEsol": 3.7, "LAK": 3.9}}, "the_boundary": {"about": "In r²SCAN, for the clean boundary in the periodic bicrystal. A bond joins atoms within 3.28 Å. An atom is disturbed if its neighbours lie, as a root mean square, over a tenth of the shortest bond from their places in either grain.", "lattice_constants_A": [3.845, 3.845, 3.845], "energy_J_m2": 1.447, "excess_volume_A3_per_A2": 0.24, "repeat's_area_A2": 55.8, "the_boundary's_plane_is": "a glide plane", "disturbed_atoms_per_nm2": 25.1, "net_bonds_missing_per_nm2": 10.8, "shortest_distances_A": {"bicrystal": {"Ir–Ir": 2.55}, "bulk": {"Ir–Ir": 2.72}}}, "its_electrons": {"method": "r²SCAN", "percent_reflected_at_0.15_eV_below_the_Fermi_level_at_it_and_0.15_eV_above": [44, 43, 42], "least_and_most_Bader_charge_e": {"between_the_crystals": {"Ir": [-0.04, 0.03]}, "in_the_lower_crystal": {"Ir": 0.0}}}, "structure": {"repeat_in_the_plane_A": [[2.7188, 0.0, 0.0], [0.0, 20.5266, 0.0]], "lower_crystal": {"fills_the_heights_below_A": 5.214, "vectors_A": [[-2.7188, 0.0, 0.0], [0.0, -20.5266, 0.0], [1.3594, -2.3408, 0.2546]], "atoms_A": [["Ir", 0.68, 15.395, 8.397]]}, "atoms_between_A": [["Ir", 0.68, 2.425, 5.347], ["Ir", 2.039, 0.085, 5.611], ["Ir", 0.68, 18.276, 5.856], ["Ir", 2.039, 15.936, 6.102], ["Ir", 0.68, 13.595, 6.361], ["Ir", 2.039, 11.251, 6.625], ["Ir", 0.68, 8.909, 6.878], ["Ir", 2.039, 6.57, 7.122], ["Ir", 0.68, 4.229, 7.368], ["Ir", 2.039, 1.881, 7.637], ["Ir", 0.68, 20.061, 7.924], ["Ir", 2.039, 17.728, 8.146], ["Ir", 0.68, 15.397, 8.387], ["Ir", 2.039, 13.062, 8.648], ["Ir", 0.68, 10.711, 8.922], ["Ir", 2.039, 8.367, 9.177], ["Ir", 0.68, 6.033, 9.409], ["Ir", 2.039, 3.7, 9.644], ["Ir", 0.68, 1.338, 9.941], ["Ir", 2.039, 19.506, 10.233], ["Ir", 0.68, 17.187, 10.451], ["Ir", 2.039, 14.874, 10.682], ["Ir", 0.68, 12.514, 10.928], ["Ir", 2.039, 10.153, 11.219], ["Ir", 0.68, 7.826, 11.476], ["Ir", 2.039, 5.516, 11.716], ["Ir", 0.68, 3.178, 11.889], ["Ir", 2.039, 0.781, 12.21], ["Ir", 0.68, 18.957, 12.557], ["Ir", 2.039, 16.663, 12.769], ["Ir", 0.68, 14.326, 12.929], ["Ir", 2.039, 11.967, 13.174], ["Ir", 0.68, 9.586, 13.535], ["Ir", 2.039, 7.291, 13.823], ["Ir", 0.68, 4.974, 13.991], ["Ir", 2.039, 2.618, 14.112], ["Ir", 0.68, 0.273, 14.484], ["Ir", 0.68, 16.238, 15.104], ["Ir", 2.039, 13.851, 15.154], ["Ir", 2.039, 18.641, 15.242], ["Ir", 0.68, 11.376, 15.387], ["Ir", 2.039, 9.083, 15.941], ["Ir", 0.68, 6.735, 16.178], ["Ir", 2.039, 4.395, 16.239], ["Ir", 0.68, 2.093, 16.275], ["Ir", 2.039, 12.357, 17.312], ["Ir", 0.68, 14.658, 17.348], ["Ir", 2.039, 16.998, 17.409], ["Ir", 0.68, 19.347, 17.647], ["Ir", 2.039, 1.113, 18.2], ["Ir", 0.68, 8.378, 18.346], ["Ir", 0.68, 3.588, 18.433], ["Ir", 2.039, 5.975, 18.484], ["Ir", 2.039, 10.536, 19.103], ["Ir", 0.68, 12.881, 19.475], ["Ir", 2.039, 15.237, 19.596], ["Ir", 0.68, 17.554, 19.764], ["Ir", 2.039, 19.849, 20.052], ["Ir", 0.68, 1.704, 20.413], ["Ir", 2.039, 4.062, 20.658], ["Ir", 0.68, 6.4, 20.818], ["Ir", 2.039, 8.693, 21.03], ["Ir", 0.68, 11.045, 21.377], ["Ir", 2.039, 13.441, 21.699], ["Ir", 0.68, 15.779, 21.872], ["Ir", 2.039, 18.09, 22.112], ["Ir", 0.68, 20.416, 22.369], ["Ir", 2.039, 2.251, 22.659], ["Ir", 0.68, 4.611, 22.905], ["Ir", 2.039, 6.924, 23.136], ["Ir", 0.68, 9.243, 23.354], ["Ir", 2.039, 11.601, 23.646], ["Ir", 0.68, 13.964, 23.943], ["Ir", 2.039, 16.296, 24.179], ["Ir", 0.68, 18.63, 24.411], ["Ir", 2.039, 0.447, 24.665], ["Ir", 0.68, 2.799, 24.94], ["Ir", 2.039, 5.134, 25.201], ["Ir", 0.68, 7.465, 25.441], ["Ir", 2.039, 9.798, 25.663], ["Ir", 0.68, 12.144, 25.951], ["Ir", 2.039, 14.492, 26.219], ["Ir", 0.68, 16.834, 26.465], ["Ir", 2.039, 19.173, 26.71], ["Ir", 0.68, 0.988, 26.962], ["Ir", 2.039, 3.332, 27.226], ["Ir", 0.68, 5.673, 27.485], ["Ir", 2.039, 8.012, 27.732], ["Ir", 0.68, 10.348, 27.976], ["Ir", 2.039, 12.689, 28.24]], "upper_crystal": {"fills_the_heights_above_A": 28.373, "vectors_A": [[2.7188, 0.0, 0.0], [0.0, 20.5266, 0.0], [-1.3594, 2.3408, 0.2546]], "atoms_A": [["Ir", 2.039, 5.132, 25.19]]}}, "run_times": ["r²SCAN relaxation between two leads, in our DFT code (144 atoms): 291 s on 32 vCPUs (AMD EPYC).", "r²SCAN transmission in our DFT code (208 atoms): 5,711 s on 32 vCPUs (Intel Xeon).", "PBEsol transmission in our DFT code (208 atoms): 3,843 s on 32 vCPUs (Intel Xeon).", "LAK transmission in our DFT code (208 atoms): 2,652 s on 32 vCPUs (AMD EPYC).", "PBEsol+SOC transmission in our DFT code (208 atoms): 640 s on one H100."]}